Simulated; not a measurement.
{"formula": "Y6Pd2Ga", "space_group": "Immm", "property": "Bader charges", "method": {"name": "r²SCAN, with Bader's analysis of the density", "program": "our DFT code", "known_error": "In our tests on over 100 crystals, our DFT code's and VASP's mean charges of an element differed by 0.01 e in the median, and by about 0.3 e at most, in perchlorates, where our DFT code's match a calculation with all the electrons."}, "notes": ["Sites are numbered by element in the order of the structure's list, and are given only where an element's atoms differ by 0.05 e or more.", "A Bader charge is not an oxidation state: in a salt it's usually smaller, and in an alloy it also counts how the atoms share the space.", "Our own script averages the atoms' charges, and gives any maximum of the density on a bond between two like atoms of a non-metal or metalloid to those atoms.", "Electrons between the atoms, as in an electride, count as an atom's unless the density has a maximum there."], "structure": {"cell": {"a": 9.435, "b": 9.789, "c": 10.222}, "sites": [["Y", "8l", 0, 0.3077, 0.2366], ["Y", "8m", 0.2, 0, 0.1693], ["Y", "8n", 0.2852, 0.3218, 0], ["Pd", "4g", 0, 0.1571, 0], ["Pd", "4i", 0, 0, 0.3659], ["Ga", "2b", 0, 0.5, 0.5], ["Ga", "2d", 0.5, 0, 0.5]], "relaxed_in": "r²SCAN", "starting_structure": "a calculated one from the Alexandria database"}, "values": {"mean_charges_e": {"Y": 1.15, "Pd": -2.26, "Ga": -2.36}, "charges_of_unlike_sites_e": {"Y1": 0.85, "Y2": 1.27, "Y3": 1.32, "Pd1": -2.22, "Pd2": -2.3, "Ga1": -2.54, "Ga2": -2.18}, "mean_basin_volumes_Å3": {"Y": 21.9, "Pd": 32.1, "Ga": 40.5}}, "ground_state": {"method": "r²SCAN", "program": "our DFT code", "energy_above_hull_meV_per_atom": 26, "magnetic_order": "none"}, "run_times": {"this_property": ["Our DFT code, r²SCAN single point with Bader charges (18 atoms, 192 k-points): 29 s on 16 vCPUs (Intel Xeon)."]}}